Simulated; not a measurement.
{"formula": "Tl2PtBr2Cl2", "space_group": "Pmm2", "property": "effective masses", "method": {"name": "r²SCAN+rVV10 without spin–orbit coupling or phonons, as the bare bands' conductivity masses, averaged over each edge's carriers at 300 K", "program": "The DFT code and BoltzTraP2 26.3.1", "known_error": "In our tests against HSE06 with spin–orbit coupling, r²SCAN's mean masses were 8% off for the electrons of 12 semiconductors and 13% off for the holes of nine, which were mostly too light."}, "notes": ["A carrier's mass is the harmonic mean over directions.", "The distance to the next band is the least at one k-point, among the states within 0.1 eV of the edge.", "Coordinates of k are in the reciprocal axes of the conventional cell.", "The remaining notes are on the crystal's structure and ground state.", "In our tests on compounds of Rh, Ir, Pd, Pt or Au with oxygen or a halogen, the gap in r²SCAN+rVV10 was typically 30 to 50% narrower than HSE06's, which may itself be too wide."], "values": {"electron_mass_mₑ": 0.69, "electron_masses_by_direction_mₑ": {"along b": 0.51, "along c": 0.51, "along a": 2.4}, "electron_density_of_states_mass_mₑ": 0.81, "effective_density_of_conduction_states_at_300_K_per_cm3": 1.8e+19, "conduction_bottom_at": "zone-boundary point k = (0, 0.5, 0.5)", "distance_to_the_next_conduction_band_eV": 2.24, "hole_mass_mₑ": 0.6, "hole_masses_by_direction_mₑ": {"along a": 0.43, "along b": 0.74, "along c": 0.74}, "hole_density_of_states_mass_mₑ": 0.58, "effective_density_of_valence_states_at_300_K_per_cm3": 1.1e+19, "valence_top_at": "Γ", "distance_to_the_next_valence_band_eV": 0.41}, "structure": {"cell": {"a": 4.231, "b": 7.213, "c": 7.185}, "sites": [["Tl", "1a", 0, 0, 0], ["Tl", "1b", 0, 0.5, 0.4681], ["Pt", "1c", 0.5, 0, 0.4846], ["Br", "2h", 0.5, 0.2395, 0.7234], ["Cl", "2h", 0.5, 0.2274, 0.2558]], "relaxed_in": "r²SCAN+rVV10", "starting_structure": "a calculated one from the Open Quantum Materials Database"}, "ground_state": {"method": "r²SCAN+rVV10", "program": "dft", "energy_above_hull_meV_per_atom": 48, "magnetic_order": "none"}, "run_times": {"this_property": ["r²SCAN+rVV10 single point with band energies, 2 runs (7 atoms, 48 k-points): 12 s (bands at 52 k-points) and 12 s (bands at 44 k-points) on 4 vCPUs (Intel Xeon).", "r²SCAN+rVV10 single point with band energies, 4 runs (7 atoms, 48 k-points): from 6 s to 17 s (both of those: bands at 320 k-points) on 16 vCPUs, summing to 53 s.", "BoltzTraP2, band interpolation and Boltzmann transport (7 atoms, 3 bands, 467 irreducible k-points): 16 s on 4 vCPUs (Intel Xeon).", "Together these used 17 vCPU-minutes."]}}